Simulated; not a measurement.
{"formula": "NiFe2I6Br2", "space_group": "P-3", "property": "magnetic ground state among collinear orders", "method": {"name": "r²SCAN+U+rVV10 (U = 2.4 eV on Ni and 2.5 eV on Fe)", "program": "dft", "known_error": "On oxides and halides with a U in our tests, it told rightly whether a magnet has a net moment or is an antiferromagnet in 158 of 184, missed measured ordered moments by 0.3 μB on average, and gave an order to 10 of 11 that really have none. Its competing phases and elements may have used any of our builds. Put on one zero, their energies agreed within 0.13 meV per atom in nine of ten, but about one magnetic run in fifty ended in another state."}, "notes": ["The moments are spins alone, and a site's is that within a sphere whose radius is about 0.4 of its atom's shortest bond.", "The values with spin–orbit coupling rest on a further run, with no atom moved and the spins started along c. All the others leave it out.", "In our tests on five chlorides and bromides, the gap in r²SCAN with a U was up to 1.5 eV too narrow.", "With spin–orbit coupling a gap in r²SCAN+U+rVV10 is usually too narrow, so it needn't be nearer the real one than the gap without."], "caution": "Some of these results are doubtful; see the notes after them.", "structure": {"cell": {"a": 7.03, "c": 9.559}, "sites": [["Ni", "1a", 0, 0, 0], ["Fe", "2d", "1/3", "2/3", 0.2554], ["I", "6g", -0.0113, 0.3114, 0.1713], ["Br", "2d", "1/3", "2/3", 0.4948]], "relaxed_in": "r²SCAN+U+rVV10 (U = 2.4 eV on Ni and 2.5 eV on Fe)", "starting_structure": "a calculated one from the Alexandria database"}, "values": {"magnetic_order": "ferrimagnetic", "kind_of_order_is_decided_in_this_method": false, "net_moment_μB_per_formula_unit": 8.0, "magnetisation_T": 0.23, "site_moments_μB": {"Ni": -1.47, "Fe": 3.74, "I": 0.08, "Br": 0.17}, "with_spin_orbit": {"sizes_of_spin_moments_μB": {"Ni": 1.46, "Fe": 3.72, "Br": 0.17}, "net_spin_moment_μB_per_formula_unit": 7.95}, "without_it_on_the_same_k_points": {"sizes_of_spin_moments_μB": {"Ni": 1.47, "Fe": 3.74, "Br": 0.17}, "net_spin_moment_μB_per_formula_unit": 8.0}, "list_of_orders": [{"order": "the ground state's order (spins opposed in all of the Fe–Ni pairs at 4.75 Å and none of the Fe–Fe pairs at 6.24 Å)", "energy_meV_per_magnetic_atom": -80}, {"order": "spins opposed in all of the Fe–Ni pairs at 4.75 Å and all of the Fe–Fe pairs at 6.24 Å", "energy_meV_per_magnetic_atom": -80}, {"order": "spins opposed in 2/3 of the Fe–Ni pairs at 4.75 Å and 2/3 of the Fe–Fe pairs at 6.24 Å", "energy_meV_per_magnetic_atom": -60}, {"order": "parallel spins", "energy_meV_per_magnetic_atom": 0}]}, "ground_state": {"method": "r²SCAN+U+rVV10", "program": "dft", "energy_above_hull_meV_per_atom": 151}, "notes_on_the_results": {"notes": ["By their coarse meshes of k-points, the list's energies can be several meV off.", "The magnetic order is undecided, since the lowest states are too close to rank with confidence. One of them has opposed spins and no net moment, and the values are for another. Spins are opposed in all of the Fe–Ni pairs at 4.74 Å and in none of the Fe–Fe pairs at 6.19 Å.", "This is the lowest state found from 11 collinear starts. The list's distances and energies, per Ni or Fe atom, are from rougher runs with fewer k-points, on the structure relaxed from parallel spins. With the two compared states relaxed and with the full k-points, this state lies 83 meV per Ni or Fe atom below parallel spins. The list leaves out further states, from −58 up."]}}